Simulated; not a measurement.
{"formula": "Sr2CeI6", "space_group": "C2/m", "property": "plasma frequency and Fermi velocity", "method": {"name": "r²SCAN+rVV10", "program": "The DFT code and BoltzTraP2 26.3.1", "known_error": "In our tests on 28 metals, its plasma frequencies missed the measured ones by 13% in the median and were mostly too high, most of all in the magnets Fe and FeSn, at 1.7 and 2.6 times the measured."}, "notes": ["BoltzTraP2 interpolated the bands from 1130 irreducible k-points. The sums over the Fermi surface are at 300 K, without spin–orbit coupling. The plasma frequency is Drude's, unscreened. All electrons are taken to have one mean free path λ, which isn't calculated. Correlations that make electrons heavier are left out.", "These are the figures of the magnetic order that is given, and can change much with that order.", "Where Ce's 4f states lie at the Fermi level, their correlation can make the real velocity and plasma frequency far lower.", "The remaining notes are on the crystal's structure and ground state.", "r²SCAN leaves the 4f electron of trivalent Ce at the Fermi level, which can make an insulator a metal. A partly filled 4f shell has several states in r²SCAN, and a calculation can end in one that is up to 0.1 eV per atom above the lowest.", "Without a U, r²SCAN+rVV10 can turn an insulating oxide or halide with moments into a metal.", "r²SCAN+rVV10 can give a metal moments that are too large, or that the real one lacks, and can choose the wrong order."], "caution": "The crystal's structure or ground state is in some doubt; see the notes after the results.", "structure": {"cell": {"a": 16.454, "b": 4.568, "c": 10.711, "beta": 100.19}, "sites": [["Sr", "4i", 0.333, 0, 0.6692], ["Ce", "2a", 0, 0, 0], ["I", "4i", 0.0229, 0, 0.309], ["I", "4i", 0.3104, 0, 0.3583], ["I", "4i", 0.3561, 0, 0.9789]], "relaxed_in": "r²SCAN+rVV10", "starting_structure": "a calculated one from the Alexandria database"}, "values": {"plasma_frequency_eV": 0.47, "rms_fermi_velocity_1e5_m_per_s": 0.86, "resistivity_times_mean_free_path_1e-16_ohm_m2": 251, "lowest_plasma_frequency_eV": 0.23, "highest_plasma_frequency_eV": 0.66, "resistivity_times_mean_free_path_along_best_axis_1e-16_ohm_m2": 129, "resistivity_times_mean_free_path_along_worst_axis_1e-16_ohm_m2": 985, "spin_polarisation_of_current_percent": 100}, "ground_state": {"method": "r²SCAN+rVV10", "program": "dft", "energy_above_hull_meV_per_atom": 60, "magnetic_order": "ferromagnetic", "kind_of_order_is_decided_in_this_method": false}, "notes_on_the_results": {"notes": ["The plasma frequency is 0.66 eV along b, 0.42 at 12° from the normal to the ab plane and 0.23 at 12° from a, with a root mean square of 0.47.", "The resistivity times λ is 129 × 10⁻¹⁶ Ω m² along b, 314 at 8° from the normal to the ab plane and 985 at 8° from a, with a harmonic mean of 251.", "The mean plasma frequency is 0.47 eV for the majority spin and 0.01 eV for the minority spin, which add in squares. In these sums the two spins have 0.50 and 0.00 states per eV and atom. With one relaxation time, the current's spin polarisation is 100%, in favour of the majority spin.", "The remaining notes are on the crystal's structure and ground state.", "The magnetic order is undecided, since the lowest states are too close to rank with confidence."]}, "run_times": {"this_property": ["r²SCAN+rVV10 single point with band energies, 7 runs (9 atoms, 288 k-points, spin-polarised): from 3.5 min (bands at 58 k-points) to 7.7 min (bands at 1,130 k-points) on 16 vCPUs (Intel Xeon), summing to 37 min.", "BoltzTraP2, band interpolation and Boltzmann transport, 4 runs (9 atoms, 7 bands): from 3 s (58 irreducible k-points) to 8 s (1,130 irreducible k-points) on 4 vCPUs (AMD EPYC), summing to 17 s.", "Together these used 10 vCPU-hours."]}}